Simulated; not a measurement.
{"material": "amorphous SiO₂/largely crystalline HfO₂ with an oxide layer of 50% La and 50% Nb, at 10.9×10¹⁴ cations/cm²", "family": "thinner and thicker dipole layers between amorphous silica and largely crystalline hafnia", "design": {"dopant": "La", "codopant": "Nb", "share": 50, "cations": 12}, "added_cations_1e14_per_cm2": {"La": 5.44, "Nb": 5.44}, "method": "Learned potentials made this structure. NEP89 quenched the two films, and PET-MAD relaxed them, and then, with every mass set to 25 u, melted the middle of the stack at 5000 K, held it at 3200 K for 4.5 ps, cooled it to 1400 K in 9 ps and then to 100 K, and relaxed it. r²SCAN at 500 eV (PAW, Γ point, dipole correction) then relaxed it for up to 12 steps, towards 0.12 eV/Å. Atoms tagged 0 stayed where the potentials put them, and those tagged 2 moved as one body. The undoped stacks' and crystalline oxides' values were calculated beforehand in the DFT code, with the same PAW files. A threshold shift is the vacuum step of a blank, which is the same stack with a layer of HfO₂, less this stack's. The blank's layer has as many cations as this one. What HSE06 adds to the blank is taken from a blank with eight. No cell was tested for whether bonds still join the silica to the hafnia.", "check_against_measurements": "At this dose the method failed its check. With La, Al and Y, mean shifts from the blank were 0.37 V off, where predicting no shift gives 0.29, though the three came out in the measured order. From the stack with no layer, which wasn't the check's zero, they were 0.20 V off. The measured values were interpolated or scaled from other doses, and the other elements and quantities are unchecked at this one. Measured with La alone, in other stacks: −55 mV for each 10¹⁴/cm² (Suarez-Segovia et al., IEEE Electron Device Letters), and −0.35 V from a cap of unknown dose (Sato et al., VLSI Symposium 2008). No measured shift was compared for Nb.", "limits": "There is no silicon channel, gate metal or fixed charge, and the layer was put at the interface by hand. The potentials have no explicit long-range electrostatics. PET-MAD's energies favour large dipoles more than r²SCAN's do, so it probably exaggerates differences between layers. The slab's free faces can set its gap. The melt's height is fixed by an assumed volume for each oxide, which the added thickness mostly repeats.", "note": "This is one small glass. Its step scatters from glass to glass by 0.6 to 1.2 V, depending on the layer, so only the mean of many is a prediction. A state's shares are as the DFT code divides it among the atoms, and another division would give other shares.", "zero_of_the_shifts": "The blank only adds HfO₂ to HfO₂, which should shift nothing, yet its vacuum step lies 0.41 ± 0.05 V from that of the stack with no layer, for an unknown cause. So the zero of these shifts is unsure by about that much, and those from the blank were mostly more negative than the measured ones.", "threshold_shift_of_all_cells_V": {"mean": -0.447, "standard_error": 0.075, "cells": 128, "mean_from_the_stack_with_no_layer": -0.037}, "r2SCAN": {"vacuum_step_hafnia_less_silica_eV": -1.826, "slab_gap_eV": 3.318, "highest_filled_state_shares": {"O": 0.95, "Si": 0.03, "Hf": 0.0, "Nb": 0.0, "La": 0.02}, "lowest_empty_state_shares": {"O": 0.37, "Si": 0.0, "Hf": 0.02, "Nb": 0.58, "La": 0.03}, "threshold_shift_V": 0.14, "largest_force_left_eV_per_angstrom": 0.09, "dopants": {"La": {"effective_coordination_number": 5.76, "oxygen_bond_angstrom": 2.441, "share_of_its_oxygens_on_Si": 0.38, "share_of_its_oxygens_on_Hf": 0.41}, "Nb": {"effective_coordination_number": 4.56, "oxygen_bond_angstrom": 1.906, "share_of_its_oxygens_on_Si": 0.28, "share_of_its_oxygens_on_Hf": 0.32}}, "Si_O_Si_bridges": 40, "oxygens_on_one_Si": 16, "O_O_bonds": 0}, "structure_from_the_learned_potentials": {"cell_angstrom": [10.5, 10.5, 31.0], "elements": "O O O O O Si O Si O O O O Si O Si O Si O Si O O O O Si O Si Si Si O Si O O O Si O Si Si O Si Si O O Si O O Si O Si O O O O O O O Si Si O O O O Si O O O O O O Si O O Si O Hf O O O O Hf Hf O O Hf O O Hf O O Hf O Hf O O O O O Hf O Hf O O O O O O O Hf O O O Hf Hf Hf O O Hf O Hf Hf O O O Hf Hf Hf O O O O O O Hf Hf Hf O O Hf O O O O O O Hf O O O O O Nb La La La O O O O Nb O O O O O Nb O O Nb O Nb La O La O O O O Nb O O La", "tags": "000101110101011001100000000101101110000000101101110011000101111110111101122221211211221121212222121122221221211221121212221111222112111211111212111111111111111111111111111111111111", "positions_angstrom": [[1.98, 3.914, 7.814], [7.871, 2.614, 7.932], [5.545, 5.747, 6.436], [4.731, 7.713, 10.003], [4.013, 0.08, 5.856], [6.491, 6.792, 16.373], [4.054, 5.181, 10.507], [0.971, 6.184, 11.165], [9.98, 6.447, 5.054], [7.135, 3.309, 12.872], [4.756, 4.007, 8.203], [3.908, 2.481, 10.164], [0.583, 4.335, 8.543], [6.914, 9.26, 9.903], [4.264, 1.109, 10.974], [0.914, 9.46, 8.793], [7.845, 2.907, 6.317], [1.038, 4.364, 15.448], [1.976, 0.105, 9.464], [8.814, 4.104, 5.796], [8.344, 1.584, 5.481], [6.611, 7.559, 8.113], [1.002, 4.284, 5.4], [5.262, 9.753, 6.472], [1.362, 9.98, 6.28], [8.335, 0.04, 6.004], [10.143, 5.045, 5.894], [7.328, 4.143, 11.414], [5.351, 8.254, 5.848], [4.473, 6.944, 14.147], [1.182, 8.576, 15.585], [2.798, 0.661, 8.107], [7.394, 5.701, 11.683], [7.312, 0.092, 10.73], [2.362, 7.034, 11.037], [9.176, 7.733, 5.692], [5.084, 4.227, 6.634], [10.095, 8.07, 6.989], [2.203, 3.553, 6.226], [0.196, 9.522, 7.345], [6.27, 3.27, 6.066], [4.989, 9.603, 8.059], [2.717, 1.68, 13.61], [9.394, 0.018, 7.259], [8.396, 1.092, 9.971], [4.679, 3.86, 9.802], [2.123, 1.965, 5.921], [3.949, 6.72, 11.017], [5.869, 0.819, 10.983], [6.134, 3.681, 10.446], [6.756, 10.362, 6.343], [8.835, 9.25, 5.075], [9.1, 4.702, 13.814], [3.867, 1.402, 12.521], [10.26, 2.956, 8.716], [2.582, 0.539, 6.508], [6.294, 7.138, 6.566], [3.37, 10.377, 10.382], [7.734, 7.048, 5.885], [3.711, 5.645, 14.733], [8.613, 3.56, 10.566], [8.244, 3.331, 14.083], [3.663, 8.195, 14.782], [10.246, 7.183, 11.38], [1.003, 0.79, 10.559], [10.331, 5.324, 7.497], [3.298, 2.43, 14.871], [0.837, 5.134, 9.922], [8.775, 2.54, 9.285], [3.624, 6.422, 18.731], [3.7, 4.014, 5.818], [5.745, 8.548, 9.058], [0.238, 3.05, 20.384], [1.84, 7.389, 24.418], [5.337, 0.706, 25.946], [0.089, 1.02, 24.12], [5.336, 3.513, 25.884], [4.043, 5.195, 20.913], [8.84, 2.139, 24.413], [7.586, 3.361, 17.732], [1.114, 5.25, 12.537], [1.837, 0.706, 25.941], [4.726, 4.666, 18.985], [1.937, 0.488, 16.923], [5.341, 8.766, 25.892], [5.34, 7.39, 24.423], [0.958, 8.235, 19.716], [4.885, 10.347, 22.072], [3.59, 10.055, 25.517], [1.888, 7.554, 22.293], [0.091, 10.057, 25.516], [9.02, 4.737, 18.26], [3.589, 1.021, 24.126], [8.84, 5.954, 25.943], [5.334, 5.953, 25.946], [7.093, 8.798, 23.941], [0.273, 1.187, 21.339], [0.089, 6.273, 24.124], [7.266, 6.686, 21.117], [5.779, 7.554, 22.298], [1.838, 5.953, 25.939], [3.589, 6.273, 24.123], [1.836, 3.513, 25.879], [7.088, 6.274, 24.131], [6.517, 3.577, 19.567], [3.582, 3.543, 23.929], [0.086, 4.802, 25.508], [7.198, 0.899, 21.01], [0.089, 8.793, 23.938], [9.101, 2.352, 22.243], [10.301, 4.299, 21.853], [3.585, 4.803, 25.51], [5.338, 2.139, 24.417], [3.457, 3.032, 19.741], [6.244, 5.264, 17.007], [7.09, 10.056, 25.522], [3.535, 8.182, 20.46], [1.838, 2.138, 24.41], [7.137, 2.867, 21.412], [1.842, 8.764, 25.887], [8.838, 3.515, 25.882], [0.084, 3.544, 23.925], [6.662, 9.68, 22.01], [2.317, 6.324, 20.55], [0.006, 8.36, 21.62], [0.074, 6.188, 20.927], [7.087, 3.547, 23.931], [7.089, 1.024, 24.132], [8.841, 8.765, 25.895], [3.547, 4.219, 17.335], [8.71, 7.674, 22.316], [7.087, 4.804, 25.515], [4.989, 8.02, 19.042], [3.223, 9.303, 22.014], [8.209, 4.819, 21.495], [8.844, 0.707, 25.943], [3.403, 3.437, 21.749], [1.872, 2.121, 22.299], [5.314, 2.704, 22.222], [2.789, 8.717, 17.598], [1.822, 4.771, 21.926], [3.598, 8.797, 23.936], [1.422, 10.056, 21.9], [8.84, 7.392, 24.423], [9.516, 2.331, 13.835], [5.49, 7.806, 17.121], [10.07, 9.519, 17.562], [7.565, 3.265, 15.541], [7.987, 7.402, 16.403], [2.639, 9.73, 15.587], [8.434, 7.451, 12.623], [2.368, 6.334, 16.676], [10.274, 0.503, 12.468], [8.58, 1.892, 18.391], [4.447, 0.024, 15.686], [0.09, 6.945, 17.284], [1.419, 2.498, 13.042], [0.432, 4.05, 13.803], [2.037, 0.208, 14.004], [5.154, 10.123, 18.697], [5.717, 2.367, 17.288], [4.566, 6.956, 12.521], [6.037, 6.308, 19.565], [9.676, 8.183, 15.672], [6.685, 8.715, 20.27], [1.113, 0.672, 19.464], [1.241, 9.628, 18.324], [8.698, 7.317, 19.624], [5.548, 0.47, 17.108], [8.201, 10.186, 18.966], [1.33, 5.299, 18.941], [1.685, 2.877, 18.303], [7.206, 10.415, 16.784], [9.933, 6.918, 14.458], [8.147, 10.027, 11.988], [9.522, 10.051, 21.068], [9.992, 6.18, 18.857], [6.034, 6.791, 14.742], [9.301, 9.449, 14.417], [4.966, 3.772, 15.376]]}, "structure_after_r2SCAN": {"cell_angstrom": [10.5, 10.5, 31.0], "elements": "O O O O O Si O Si O O O O Si O Si O Si O Si O O O O Si O Si Si Si O Si O O O Si O Si Si O Si Si O O Si O O Si O Si O O O O O O O Si Si O O O O Si O O O O O O Si O O Si O Hf O O O O Hf Hf O O Hf O O Hf O O Hf O Hf O O O O O Hf O Hf O O O O O O O Hf O O O Hf Hf Hf O O Hf O Hf Hf O O O Hf Hf Hf O O O O O O Hf Hf Hf O O Hf O O O O O O Hf O O O O O Nb La La La O O O O Nb O O O O O Nb O O Nb O Nb La O La O O O O Nb O O La", "tags": "000101110101011001100000000101101110000000101101110011000101111110111101122221211211221121212222121122221221211221121212221111222112111211111212111111111111111111111111111111111111", "positions_angstrom": [[1.98, 3.914, 7.814], [7.871, 2.614, 7.932], [5.545, 5.747, 6.436], [4.66, 7.695, 9.82], [4.013, 0.08, 5.856], [6.627, 6.859, 16.036], [3.932, 5.178, 10.441], [0.952, 6.285, 11.05], [9.98, 6.447, 5.054], [7.137, 3.437, 12.771], [4.756, 4.007, 8.203], [3.824, 2.474, 10.087], [0.583, 4.335, 8.543], [6.897, 9.242, 9.93], [4.254, 1.143, 10.916], [0.914, 9.46, 8.793], [7.845, 2.907, 6.317], [1.078, 4.418, 15.332], [1.978, 0.111, 9.447], [8.814, 4.104, 5.796], [8.344, 1.584, 5.481], [6.611, 7.559, 8.113], [1.002, 4.284, 5.4], [5.262, 9.753, 6.472], [1.362, 9.98, 6.28], [8.335, 0.04, 6.004], [10.143, 5.045, 5.894], [7.267, 4.228, 11.286], [5.351, 8.254, 5.848], [4.586, 6.965, 13.872], [1.314, 8.657, 15.23], [2.798, 0.661, 8.107], [7.289, 5.792, 11.482], [7.294, 0.128, 10.689], [2.326, 7.145, 10.879], [9.176, 7.733, 5.692], [5.084, 4.227, 6.634], [10.095, 8.07, 6.989], [2.203, 3.553, 6.226], [0.196, 9.522, 7.345], [6.27, 3.27, 6.066], [4.989, 9.603, 8.059], [2.765, 1.803, 13.5], [9.394, 0.018, 7.259], [8.403, 1.118, 9.959], [4.592, 3.859, 9.777], [2.123, 1.965, 5.921], [3.887, 6.744, 10.849], [5.856, 0.86, 10.87], [6.032, 3.676, 10.447], [6.756, 10.362, 6.343], [8.835, 9.25, 5.075], [9.173, 4.841, 13.604], [3.978, 1.544, 12.468], [10.26, 2.956, 8.716], [2.582, 0.539, 6.508], [6.294, 7.138, 6.566], [3.35, 10.383, 10.404], [7.734, 7.048, 5.885], [3.826, 5.65, 14.408], [8.557, 3.635, 10.475], [8.343, 3.47, 13.872], [3.785, 8.204, 14.518], [10.192, 7.25, 11.146], [1.007, 0.86, 10.481], [10.331, 5.324, 7.497], [3.299, 2.531, 14.802], [0.841, 5.123, 9.916], [8.777, 2.558, 9.264], [3.763, 6.557, 18.346], [3.7, 4.014, 5.818], [5.749, 8.554, 9.03], [0.397, 3.204, 19.944], [1.985, 7.546, 23.99], [5.483, 0.863, 25.518], [0.235, 1.176, 23.691], [5.482, 3.67, 25.456], [4.196, 5.342, 20.524], [8.986, 2.296, 23.985], [7.723, 3.464, 17.429], [1.172, 5.448, 12.472], [1.983, 0.863, 25.513], [4.871, 4.806, 18.6], [2.104, 0.596, 16.582], [5.487, 8.923, 25.464], [5.486, 7.547, 23.994], [1.138, 8.353, 19.319], [5.024, 10.497, 21.667], [3.736, 10.212, 25.089], [2.039, 7.713, 21.875], [0.237, 10.214, 25.087], [9.144, 4.85, 17.884], [3.735, 1.177, 23.698], [8.986, 6.111, 25.515], [5.48, 6.109, 25.518], [7.239, 8.955, 23.513], [0.421, 1.348, 20.897], [0.235, 6.429, 23.696], [7.431, 6.823, 20.706], [5.926, 7.7, 21.887], [1.984, 6.11, 25.511], [3.735, 6.43, 23.695], [1.981, 3.67, 25.45], [7.234, 6.431, 23.702], [6.623, 3.711, 19.2], [3.728, 3.7, 23.5], [0.232, 4.959, 25.08], [7.331, 1.034, 20.624], [0.235, 8.95, 23.51], [9.258, 2.497, 21.819], [10.468, 4.43, 21.42], [3.731, 4.96, 25.082], [5.484, 2.296, 23.989], [3.617, 3.171, 19.333], [6.365, 5.345, 16.673], [7.236, 10.213, 25.094], [3.69, 8.342, 20.052], [1.984, 2.295, 23.982], [7.28, 2.999, 21.009], [1.988, 8.921, 25.459], [8.984, 3.672, 25.454], [0.23, 3.701, 23.497], [6.794, 9.822, 21.595], [2.464, 6.473, 20.139], [0.152, 8.512, 21.192], [0.228, 6.326, 20.514], [7.233, 3.704, 23.503], [7.235, 1.181, 23.704], [8.987, 8.922, 25.467], [3.715, 4.347, 16.957], [8.858, 7.828, 21.9], [7.233, 4.961, 25.086], [5.134, 8.157, 18.649], [3.361, 9.462, 21.591], [8.355, 4.959, 21.071], [8.99, 0.864, 25.515], [3.55, 3.587, 21.322], [2.002, 2.289, 21.875], [5.461, 2.846, 21.814], [2.955, 8.846, 17.224], [1.972, 4.922, 21.51], [3.744, 8.954, 23.508], [1.567, 10.219, 21.488], [8.986, 7.549, 23.995], [9.612, 2.482, 13.622], [5.618, 7.896, 16.734], [10.217, 9.659, 17.222], [7.707, 3.342, 15.328], [8.114, 7.474, 16.067], [2.809, 9.765, 15.28], [8.361, 7.548, 12.363], [2.487, 6.429, 16.323], [10.3, 0.561, 12.385], [8.718, 2.019, 18.122], [4.596, 0.098, 15.228], [0.209, 7.075, 16.898], [1.52, 2.655, 12.871], [0.518, 4.16, 13.646], [2.09, 0.32, 13.786], [5.309, 10.244, 18.267], [5.843, 2.424, 16.918], [4.626, 7.034, 12.269], [6.183, 6.449, 19.178], [9.801, 8.308, 15.363], [6.826, 8.853, 19.861], [1.315, 0.822, 19.073], [1.394, 9.782, 17.956], [8.871, 7.464, 19.238], [5.706, 0.548, 16.658], [8.321, 10.297, 18.572], [1.473, 5.447, 18.523], [1.911, 2.982, 17.764], [7.375, 10.511, 16.366], [9.981, 7.112, 14.07], [8.11, 10.093, 11.963], [9.678, 10.199, 20.628], [10.131, 6.285, 18.465], [6.161, 6.817, 14.408], [9.43, 9.689, 14.246], [5.124, 3.817, 15.008]]}, "run_times": ["melt and quench of 2 cells with the learned potential PET-MAD, 64 runs (180 atoms): 2,250 to 5,180 s each on 4 vCPUs (AMD EPYC, Intel Xeon).", "r²SCAN relaxation, 128 runs (180 atoms): 137 to 967 s each on 16 vCPUs (AMD EPYC, Intel Xeon).", "HSE06 single point, 4 runs (180 atoms): 591 to 1,078 s each on 16 vCPUs (AMD EPYC, Intel Xeon)."]}